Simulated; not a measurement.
{"formula": "AgSbO3", "space_group": "R-3", "property": "phonon spectrum", "method": {"name": "harmonic phonons by finite displacements in r²SCAN", "program": "Our DFT code for the forces and phonopy 4.13 for the interpolation, with our own scripts for the force constants and sums", "known_error": "In our tests of r²SCAN, 11 of 136 crystals with a measured structure had an imaginary mode, and in 7 crystals whose lowest mode was at 20i to 73i cm⁻¹, VASP's lay within 9 cm⁻¹ of it."}, "notes": ["The force constants are from frozen waves at 4 distinct wavevectors, on a superlattice that is at least 10 Å across.", "The LO–TO splitting is from Born charges and ε∞ found by perturbation theory in our DFT code with r²SCAN.", "The optical frequencies at Γ are without the shift of the longitudinal modes.", "The zone's boundary is listed only where a wave doubles the cell.", "The dispersion's lines are in the reciprocal axes of the conventional cell, and run from Γ up to the wave that doubles the primitive cell. A point with * is interpolated, which is least sure for the lowest branches, and can make a real mode imaginary. At ζ = 0 the longitudinal modes have their shift for that direction.", "A negative frequency is an imaginary one.", "Wavevectors q are in the reciprocal axes of the conventional cell.", "The values leave out spin–orbit coupling.", "The remaining notes are on the crystal's structure and ground state.", "A real form can lie above another if it is made at high pressure or temperature. DFT can also misrank two forms, as r²SCAN puts rutile above anatase, and hcp Co above bcc.", "r²SCAN puts Cu's and Ag's filled d levels too high, so such a compound's gap is typically 0.8 to 1.5 eV too narrow, and can close."], "caution": "Some of these results are doubtful; see the notes after them.", "structure": {"cell": {"a": 5.341, "c": 16.773}, "sites": [["Ag", "6c", 0, 0, 0.1392], ["Sb", "6c", 0, 0, 0.3371], ["O", "18f", 0.0068, 0.3883, 0.9333]], "relaxed_in": "r²SCAN", "starting_structure": "a calculated one from the Materials Project"}, "values": {"has_imaginary_modes": true, "most_imaginary_frequency_cm-1": -18, "most_imaginary_at": "q = (0, 0, 3/2)", "highest_frequency_cm-1": 657, "optical_frequencies_at_gamma_cm-1": [73, 73, 82, 87, 87, 109, 152, 204, 204, 281, 283, 297, 297, 303, 303, 484, 484, 484, 484, 536, 536, 553, 596, 633, 637, 637, 648], "highest_longitudinal_frequency_at_gamma_cm-1": 652, "frequencies_at_zone_boundary_cm-1": {"q = (0, 0, 3/2)": [-18, -18, 63, 63, 77, 93, 93, 99, 114, 149, 206, 206, 278, 286, 297, 297, 304, 304, 482, 482, 487, 487, 543, 543, 596, 631, 634, 634, 639, 654], "q = (1/2, 0, 1/2)": [42, 57, 57, 69, 81, 83, 85, 120, 121, 194, 214, 220, 239, 243, 267, 275, 328, 350, 488, 502, 509, 512, 544, 554, 574, 618, 635, 636, 640, 656], "q = (0, 1/2, 1)": [45, 56, 61, 63, 66, 80, 88, 123, 129, 194, 215, 219, 242, 246, 264, 271, 332, 343, 485, 500, 521, 530, 531, 568, 573, 617, 626, 633, 647, 648]}, "dispersion_cm-1": {"(ζ, 0, 0)": {"ζ = 0": [0, 0, 0, 73, 73, 82, 87, 95, 109, 152, 204, 204, 281, 283, 297, 303, 303, 332, 484, 484, 484, 506, 536, 553, 596, 633, 637, 637, 644, 648], "ζ = 3/4*": [34, 48, 65, 70, 73, 84, 89, 105, 133, 144, 208, 215, 262, 268, 280, 288, 318, 335, 484, 487, 503, 513, 539, 564, 591, 604, 631, 635, 642, 655], "ζ = 1*": [-15, -15, 65, 65, 73, 82, 92, 92, 127, 150, 205, 205, 279, 286, 297, 297, 304, 304, 481, 481, 488, 488, 541, 541, 595, 631, 635, 635, 638, 654], "ζ = 3/2": [45, 56, 61, 63, 66, 80, 88, 123, 129, 194, 215, 219, 242, 246, 264, 271, 332, 343, 485, 500, 521, 530, 531, 568, 573, 617, 626, 633, 647, 648]}, "(ζ, ζ, 0)": {"ζ = 0": [0, 0, 0, 73, 73, 82, 87, 95, 109, 152, 204, 204, 281, 283, 297, 303, 303, 332, 484, 484, 484, 506, 536, 553, 596, 633, 637, 637, 644, 648], "ζ = 1/24*": [-3, 13, 29, 73, 73, 81, 87, 98, 108, 152, 205, 205, 279, 281, 295, 303, 304, 333, 482, 486, 487, 507, 536, 552, 595, 633, 637, 637, 645, 648], "ζ = 1/3*": [49, 59, 64, 67, 77, 82, 115, 117, 120, 199, 202, 212, 232, 235, 288, 292, 296, 357, 474, 506, 519, 527, 548, 560, 566, 622, 626, 639, 643, 648], "ζ = 1/2": [45, 56, 61, 63, 66, 80, 88, 123, 129, 194, 215, 219, 242, 246, 264, 271, 332, 343, 485, 500, 521, 530, 531, 568, 573, 617, 626, 633, 647, 648]}, "(0, 0, ζ)": {"ζ = 0": [0, 0, 0, 73, 73, 82, 87, 87, 140, 152, 204, 204, 281, 285, 297, 297, 303, 303, 484, 484, 484, 484, 536, 536, 596, 633, 635, 637, 637, 652], "ζ = 3/4*": [-12, -12, 58, 68, 68, 81, 90, 90, 133, 150, 205, 205, 279, 286, 297, 297, 304, 304, 481, 481, 488, 488, 539, 539, 596, 632, 636, 636, 637, 653], "ζ = 3/2": [-18, -18, 63, 63, 77, 93, 93, 99, 114, 149, 206, 206, 278, 286, 297, 297, 304, 304, 482, 482, 487, 487, 543, 543, 596, 631, 634, 634, 639, 654]}}, "density_of_states": {"bin_width_cm-1": 40, "percent_of_modes": [2, 15, 10, 5, 2, 8, 8, 6, 4, 0, 0, 1, 10, 7, 5, 10, 7], "percent_imaginary": 0.1}, "mean_frequency_cm-1": null, "zero_point_energy_meV_per_atom": null, "vibrational_entropy_J_per_K_mol_atoms": null, "isochoric_heat_capacity_J_per_K_mol_atoms": null}, "ground_state": {"method": "r²SCAN", "program": "our DFT code", "energy_above_hull_meV_per_atom": 19, "magnetic_order": "none"}, "notes_on_the_results": {"notes": ["There are imaginary modes at 1 of the 4 wavevectors that were calculated. The lowest calculated mode is 18i cm⁻¹ at q = (0, 0, 3/2). It has 51% of its kinetic energy on Sb, 29% on Ag and 20% on O, and moves the atoms mostly perpendicular to c. So the crystal would probably distort at 0 K, unless zero-point motion prevents it. Heat can make such a structure stable, which harmonic phonons can't show.", "The sums over the modes don't count as values, since they need every mode to be real. With every imaginary mode taken as a real one of the same size, the sums over the zone give a mean frequency of 330 cm⁻¹, a zero-point energy of 61.3 meV per atom, and at 298 K an entropy of 24.4 and a heat capacity of 19.4 J/(K·mol of atoms). The lowest gap in the spectrum runs from 222 to 230 cm⁻¹.", "The remaining notes are on the crystal's structure and ground state.", "The crystal lies 19 meV per atom above another structure of this formula, a measured one (COD 4336321) in space group Fd-3m."]}, "run_times": {"this_property": ["Our DFT code, r²SCAN single point (10 atoms, 8×8×8 k-mesh): 19 s on 4 vCPUs (AMD EPYC).", "Our DFT code, r²SCAN single point, 47 runs: from 15 s (10 atoms, 8×8×8 k-mesh) to 59 s (20 atoms, 256 k-points) on 16 vCPUs, summing to 27 min.", "Our DFT code, r²SCAN DFPT permittivity and Born charges with their ground state (10 atoms, 320 k-points, further k-points of its own for the field's response): 58 s on 16 vCPUs (AMD EPYC).", "phonopy, phonon spectrum and thermal properties from given force constants (10 atoms): 5 s on 4 vCPUs (Intel Xeon).", "phonopy, phonon density of states from given force constants (10 atoms): 3 s on 4 vCPUs (Intel Xeon).", "phonopy, phonon dispersion from given force constants (10 atoms): 2 s on 4 vCPUs (Intel Xeon).", "Together these used 7.5 vCPU-hours."]}}